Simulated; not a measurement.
{"formula": "Rb2NbI5Br", "space_group": "I4mm", "property": "orbital make-up of the electronic states", "method": {"name": "r²SCAN+rVV10, with Löwdin's projections of the states", "program": "our DFT code", "known_error": "In our tests on 61 crystals, our DFT code and VASP agreed within 0.05 eV on a centre and 1 point on a share nine times in ten, but another choice of orbitals often changes a share by 10 to 60% of itself, and typically moves a centre by 0.1 eV, or by 0.3 for an early metal's d and 0.7 for a metal's p."}, "notes": ["Our DFT code projects the states on free atoms' orbitals, made orthogonal by Löwdin's method, and our own script averages over energy, so counts and shares are approximate.", "A shell's centre is the mean energy of the middle 80% of its filled states, over all its element's atoms, and its marks are the means around their 10% and 90% points. Its count includes its share of the bonds, so a formally empty shell has one too.", "Energies are from the valence-band top, and states are counted down to −17 eV. A shell may have gaps between its marks, so its centre is a mean and needn't be a level. Weight in a distant band can pull a mark far out, and the centre too.", "The shares of the highest filled and the lowest empty state are means over any states that are degenerate with them. Those within 0.3 eV can differ, since a flatter band nearby can outweigh that state.", "The rest of the states lies in shells that aren't named, such as most elements' outer s, or in no orbital, as between the atoms. Most metals' empty p shells aren't projected on, so their neighbours' counts and shares take in part of that weight.", "These states are calculated without spin–orbit coupling, which would split Br 4p, I 5p and Rb 4p.", "The remaining notes are on the crystal's structure and ground state.", "Without a U, the gap in r²SCAN+rVV10 of a compound with moments on an open d shell can be several times too narrow.", "r²SCAN+rVV10 can choose the wrong magnetic order, or give one to a crystal that really has none."], "structure": {"cell": {"a": 8.384, "c": 10.107}, "sites": [["Rb", "4b", 0, 0.5, 0], ["Nb", "2a", 0, 0, 0.246], ["I", "2a", 0, 0, 0.5166], ["I", "8c", 0.2396, 0.2396, 0.2501], ["Br", "2a", 0, 0, -0.0025]], "relaxed_in": "r²SCAN+rVV10", "starting_structure": "a calculated one from the Alexandria database"}, "values": {"filled_shells": {"Rb 4p": {"electrons_per_atom": 6.0, "centre_eV": -10.94, "lower_mark_eV": -11.0, "upper_mark_eV": -10.9}, "Nb 4d": {"electrons_per_atom": 3.8, "centre_eV": -2.91, "lower_mark_eV": null, "upper_mark_eV": -0.1}, "I 5p": {"electrons_per_atom": 5.4, "centre_eV": -2.22, "lower_mark_eV": -3.7, "upper_mark_eV": -1.0}, "Br 4p": {"electrons_per_atom": 5.3, "centre_eV": -3.2, "lower_mark_eV": -4.5, "upper_mark_eV": -1.5}}, "shares_within_0.3_eV_of_the_valence_band_top_percent": {"Nb 4d": 66, "I 5p": 30, "the rest": 4}, "shares_within_0.3_eV_of_the_conduction_band_bottom_percent": {"Nb 4d": 72, "I 5p": 16, "Br 4p": 8, "the rest": 4}, "shares_of_the_highest_filled_state_percent": {"Nb 4d": 64, "I 5p": 34, "the rest": 2}, "shares_of_the_lowest_empty_state_percent": {"Nb 4d": 76, "I 5p": 10, "Br 4p": 9, "the rest": 5}}, "ground_state": {"method": "r²SCAN+rVV10", "program": "our DFT code", "energy_above_hull_meV_per_atom": 4, "magnetic_order": "antiferromagnetic"}, "notes_on_the_results": {"notes": ["Part of Nb 4d lies far down, among the s bands, which pull its lower mark down to −7.1 eV, so that isn't given as a value.", "The highest energy at which Rb 4p holds most of the states is −10.84 eV, and the next band begins 5.90 eV above that."]}, "run_times": {"this_property": ["Our DFT code, r²SCAN+rVV10 single point with density of states (18 atoms, 48 k-points, 320-point k-mesh for the density of states, spin-polarised): 7.5 min on 16 vCPUs (Intel Xeon)."]}}